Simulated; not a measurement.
{"formula": "RbCdAuS2", "space_group": "Pcca", "property": "band gap under pressure", "method": {"name": "r²SCAN+rVV10, from cells of slightly less and more volume with the shape and atoms relaxed, at 0 K", "program": "dft", "known_error": "In our tests of r²SCAN on nine mostly stiff crystals without moments, the gap's dE/d ln V was on average 1.0 eV from the measured one and its dE/dP 7 meV per GPa, though a soft crystal's error per GPa can be many times that."}, "notes": ["The slopes leave out spin–orbit coupling, which can change them.", "The remaining notes are on the crystal's structure and ground state.", "The gap in r²SCAN+rVV10 is typically 20 to 30% too narrow, by our tests."], "caution": "Some of these results are doubtful; see the notes after them.", "structure": {"cell": {"a": 13.787, "b": 5.622, "c": 6.868}, "sites": [["Rb", "4c", 0, 0.2866, 0.25], ["Cd", "4d", 0.25, 0, 0.0903], ["Au", "4e", 0.25, 0.5, 0.3461], ["S", "8f", 0.1343, 0.2019, 0.8418]], "relaxed_in": "r²SCAN+rVV10", "starting_structure": "a measured one from the Crystallography Open Database"}, "values": {"gap_slope_with_pressure_meV_per_GPa": -15.0, "gap_slope_with_log_volume_eV": 0.36, "least_direct_gap_slope_with_log_volume_eV": -0.99, "hydrostatic_bulk_modulus_GPa": 24.1}, "ground_state": {"method": "r²SCAN+rVV10", "program": "dft", "energy_above_hull_meV_per_atom": 3, "band_gap_eV": 2.35, "band_gap_with_spin_orbit_eV": 2.29, "magnetic_order": "none"}, "notes_on_the_results": {"notes": ["With 2% less and more volume (steps of 0.02 in ln V), and the shape and atoms relaxed, the pressure changes by +0.49 and −0.47 GPa, which is a bulk modulus of 24.1 GPa. Each 1% of volume changes a by 0.30%, b by 0.01% and c by 0.69%.", "The r²SCAN+rVV10 gap changes by −11 meV when squeezed and by +4 meV when stretched, so dE/d ln V is 0.36 eV and dE/dP is −15.0 meV per GPa. The two sides differ, so that slope is rough.", "The least direct gap changes by +18 meV when squeezed and by −21 meV when stretched, so its dE/d ln V is −0.99 eV and its dE/dP is 41.2 meV per GPa.", "A slope of under 1 eV in the volume is within the method's error, so even its sign is unsure."]}, "run_times": {"this_property": ["r²SCAN+rVV10 relaxation in a fixed cell, 8 runs (20 atoms, 80 k-points): from 13 s (1 step) to 28 s (4 steps) on 16 vCPUs (AMD EPYC), summing to 2.7 min.", "r²SCAN+rVV10 single point with band energies, 3 runs (20 atoms, 16 k-points, bands at 32 k-points): 11 to 12 s each on 16 vCPUs (AMD EPYC), summing to 35 s.", "Together these used 52 vCPU-minutes."]}}